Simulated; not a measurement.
{"formula": "Ba3BiRuIrO9", "space_group": "Cc", "property": "magnetic ground state among collinear orders", "method": {"name": "r²SCAN", "program": "dft", "known_error": "On insulators without a U in our tests, it told rightly whether a magnet has a net moment or is an antiferromagnet in 124 of 135, missed measured ordered moments by 0.4 μB on average, and gave an order to 9 of 22 that really have none. Its competing phases and elements may have used one too. Put on one zero, their energies agreed within 0.13 meV per atom in nine of ten, but about one magnetic run in fifty ended in another state."}, "notes": ["The moments are spins alone, and a site's is that within a sphere whose radius is about 0.4 of its atom's shortest bond. That holds only a third to three quarters of a 4d or 5d ion's spin.", "A label such as O1 counts that element's sites, in the structure's order.", "The values with spin–orbit coupling rest on a further run, with no atom moved and the spins started along c. All the others leave it out.", "The magnetic orders were compared without spin–orbit coupling, which is strong on Ru, and can change which is lowest."], "caution": "Some of these results are doubtful; see the notes after them.", "structure": {"cell": {"a": 5.957, "b": 10.276, "c": 14.764, "beta": 91.84}, "sites": [["Ba", "4a", 0, 0.0054, 0], ["Ba", "4a", 0.0025, 0.3323, 0.3447], ["Ba", "4a", 0.4892, 0.1651, 0.1525], ["Bi", "4a", 0.4943, 0.4992, 0.2481], ["Ru", "4a", 0.0117, 0.3349, 0.9165], ["Ir", "4a", 0.4823, 0.1657, 0.5851], ["O", "4a", 0.0329, 0.1764, 0.8482], ["O", "4a", 0.1915, 0.4062, 0.1798], ["O", "4a", 0.2254, 0.0921, 0.6513], ["O", "4a", 0.2325, 0.2607, 0.0105], ["O", "4a", 0.2635, 0.2401, 0.4894], ["O", "4a", 0.2613, 0.4087, 0.8544], ["O", "4a", 0.3032, 0.0908, 0.3295], ["O", "4a", 0.4608, 0.3273, 0.6594], ["O", "4a", 0.4993, 0.0081, 0.4999]], "relaxed_in": "r²SCAN", "starting_structure": "a calculated one from the Materials Project"}, "values": {"magnetic_order": "antiferromagnetic", "kind_of_order_is_decided_in_this_method": true, "net_moment_μB_per_formula_unit": 0.0, "site_moments_μB": {"Ru": [1.16, -1.16], "Ir": [0.16, -0.16], "O1": [0.12, -0.12], "O2": [0.04, -0.04], "O4": [0.05, -0.05], "O5": [0.07, -0.07], "O6": [0.11, -0.11], "O7": [0.13, -0.13], "O9": [0.07, -0.07]}, "with_spin_orbit": {"sizes_of_spin_moments_μB": {"Ru": 1.19, "Ir": 0.06}}, "without_it_on_the_same_k_points": {"sizes_of_spin_moments_μB": {"Ru": 1.16, "Ir": 0.16}}, "list_of_orders": [{"order": "the ground state's order (spins opposed in half of the Ru–Ru pairs at 5.94 Å, all at 5.96 Å and all at 8.06 Å)", "energy_meV_per_magnetic_atom": -10.1}, {"order": "spins opposed in half of the Ru–Ru pairs at 5.94 Å, all at 5.96 Å and half at 8.06 Å", "energy_meV_per_magnetic_atom": -10.0}, {"order": "spins opposed in all of the Ru–Ru pairs at 5.94 Å, none at 5.96 Å and all at 8.06 Å", "energy_meV_per_magnetic_atom": -9.6}, {"order": "spins opposed in all of the Ru–Ru pairs at 5.94 Å, none at 5.96 Å and half at 8.06 Å", "energy_meV_per_magnetic_atom": -9.1}, {"order": "parallel spins", "energy_meV_per_magnetic_atom": 0}]}, "ground_state": {"method": "r²SCAN", "program": "dft", "energy_above_hull_meV_per_atom": 11}, "notes_on_the_results": {"notes": ["By their coarse meshes of k-points, the list's energies can be several meV off.", "Spins are opposed in half of the Ru–Ru pairs at 5.94 Å and in all at 5.96 Å.", "This is the lowest state found from 11 collinear starts. The list's distances and energies, per Ru, are from rougher runs with fewer k-points, on the structure relaxed from parallel spins. With the full k-points, and relaxed only where that promised a gain, this state lies 10.1 meV per Ru below parallel spins. Relaxing this order promised next to no gain, so its structure is the one to which the parallel start relaxed. The list leaves out further states, from −9.0 up.", "The ground state's band edges weren't searched for again with spin–orbit coupling, so its gap with that may be too wide.", "Without a U, the gap in r²SCAN of a compound with moments on an open d shell can be several times too narrow."]}}